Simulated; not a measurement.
{"formula": "CaPd2Ag4", "space_group": "I4/mmm", "property": "electric field gradients and quadrupole couplings", "method": {"name": "r²SCAN", "program": "our DFT code", "known_error": "In our tests on 74 crystals, 83 quadrupole couplings of various elements lay typically 10% from the measured ones, and within 25% four times in five, though small ones can be far off."}, "notes": ["The gradients are for atoms at rest. Vzz is the tensor's principal value of largest size. A coupling is the size of eQVzz/h, for the isotope's tabulated quadrupole moment Q (Stone, IAEA, INDC(NDS)-0833, 2021).", "The gradient at Pd is what is left of large parts that cancel. In our repeats of gradients over 0.3 × 10²¹ V/m² that passed our other checks, our DFT code's and VASP's sizes differed by over a quarter at 3 of 36 sites of Pd and 12 of 55 of Pt."], "caution": "Some of these results are doubtful; see the notes after them.", "structure": {"cell": {"a": 6.912, "c": 5.42}, "sites": [["Ca", "2a", 0, 0, 0], ["Pd", "4d", 0, 0.5, 0.25], ["Ag", "8h", 0.301, 0.301, 0]], "relaxed_in": "r²SCAN", "starting_structure": "a calculated one from the Alexandria database"}, "values": {"sites": {"Ca": {"Vzz_1e21_V_per_m2": 0.66, "asymmetry": 0.0, "Vzz_axis": "along c", "isotope": "43Ca", "quadrupole_coupling_size_MHz": 0.654, "highest_NQR_line_MHz": 0.14}, "Pd": {"Vzz_1e21_V_per_m2": -3.73, "asymmetry": 0.0, "isotope": "105Pd", "quadrupole_coupling_size_MHz": 59.6, "highest_NQR_line_MHz": 17.9}, "Ag": {"Vzz_1e21_V_per_m2": 9.82, "asymmetry": 0.89}}}, "ground_state": {"method": "r²SCAN", "program": "our DFT code", "energy_above_hull_meV_per_atom": 71, "magnetic_order": "none"}, "notes_on_the_results": {"notes": ["At Pd and Ag, a coarser mesh of k-points may change the gradient by up to a quarter, or by 0.04 × 10²¹ V/m² where it is small.", "Where the asymmetry is near 1, Vzz's sign and axis say little."]}, "run_times": {"this_property": ["Our DFT code, r²SCAN single point with electric field gradients (7 atoms, 15×15×15 k-mesh): 12 s on 16 vCPUs (AMD EPYC).", "Our DFT code, r²SCAN single point with electric field gradients (7 atoms, 1,536 k-points): 21 s on 4 vCPUs (AMD EPYC).", "Together these used 4.6 vCPU-minutes."]}}